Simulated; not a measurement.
{"series": "The ions of TiCl₄₋ₙ(NEt2)ₙ, in the gas", "what_changes": "the number of Cl ligands that NEt2 replaces, n", "about": "These values are gathered from the members' own records, and the series may have further members that aren't given here. A pair of members is compared in the methods that have both. The methods disagree on it if two put it in opposite orders, each by more than any stated margin, and it's otherwise too close to tell if one is within that margin. Signs are counted likewise. A percentage is null where the mean size is within the margin. Agreement between methods doesn't show that they're right.", "quantities": [{"quantity": "the vertical ionisation energy, in eV", "methods_and_checks": ["Single points in PySCF, in a triple-zeta basis with diffuse functions (quadruple zeta for CCSD(T)), on ωB97X-D3(BJ) structures, with a shared spin–orbit shift and, unless the value is vertical, zero-point energy. A member may never have been made. The check that follows covers only the members that are marked as within it. On 24 measured vertical ionisation energies of transition metals' compounds (d⁰ and d¹⁰ halides and oxides, metallocenes and two carbonyls), ωB97M-V is off by a mean of 0.22 eV (2.3%), which passes the limit of 5% that was set beforehand, as do its trends."], "members": [{"member": "TiCl4", "note": "It's within the check.", "ωB97M-V": 11.83, "PBE0-D3(BJ)": 11.47, "r²SCAN-D4": 11.17, "B2GP-PLYP-D3(BJ)": 11.67, "CCSD(T)": 11.81}, {"member": "TiCl3(NEt2)", "ωB97M-V": 9.24, "PBE0-D3(BJ)": 9.03, "r²SCAN-D4": 8.87, "B2GP-PLYP-D3(BJ)": 9.28}, {"member": "Ti(NEt2)4", "ωB97M-V": 7.18, "PBE0-D3(BJ)": 6.78, "r²SCAN-D4": 6.49, "B2GP-PLYP-D3(BJ)": 7.07}], "agreement": {"margin": 0.05, "all methods": {"on_each_member's_sign": {"agree": 3, "disagree": 0}, "on_each_pair's_order": {"agree": 3, "disagree": 0}}, "PBE0-D3(BJ) against ωB97M-V": {"on_each_member's_sign": {"agree": 3, "disagree": 0}, "on_each_pair's_order": {"agree": 3, "disagree": 0}, "mean_difference": -0.323, "mean_absolute_difference_as_percent_of_the_mean_size": 3.4, "mean_absolute_difference_in_changes_between_members_as_percent_of_their_mean_size": 4.1}, "r²SCAN-D4 against ωB97M-V": {"on_each_member's_sign": {"agree": 3, "disagree": 0}, "on_each_pair's_order": {"agree": 3, "disagree": 0}, "mean_difference": -0.573, "mean_absolute_difference_as_percent_of_the_mean_size": 6.1, "mean_absolute_difference_in_changes_between_members_as_percent_of_their_mean_size": 6.9}, "B2GP-PLYP-D3(BJ) against ωB97M-V": {"on_each_member's_sign": {"agree": 3, "disagree": 0}, "on_each_pair's_order": {"agree": 3, "disagree": 0}, "mean_difference": -0.0767, "mean_absolute_difference_as_percent_of_the_mean_size": 1.1, "mean_absolute_difference_in_changes_between_members_as_percent_of_their_mean_size": 4.3}}}, {"quantity": "the adiabatic ionisation energy, in eV", "methods_and_checks": ["Single points in PySCF, in a triple-zeta basis with diffuse functions (quadruple zeta for CCSD(T)), on ωB97X-D3(BJ) structures, with a shared spin–orbit shift and, unless the value is vertical, zero-point energy. A member may never have been made. Each ion has the lowest form that any start reached. Other isomers weren't searched for, and may lie lower. The check that follows covers only the members that are marked as within it. On 23 measured adiabatic ionisation energies of transition metals' compounds (small oxides, carbonyls, Cp compounds and three monofluorides), ωB97M-V is off by a mean of 0.22 eV (2.9%), which passes the limit of 5% that was set beforehand, as do its trends."], "members": [{"member": "TiCl4", "ωB97M-V": 11.32, "PBE0-D3(BJ)": 11.15, "r²SCAN-D4": 11.11, "B2GP-PLYP-D3(BJ)": 11.29, "CCSD(T)": 11.39}, {"member": "TiCl3(NEt2)", "note": "In ωB97M-V the form found of TiCl3(NEt2)⁺ lies 0.56 eV above TiCl3 and NEt2⁺ (rearranged), so it's at best metastable, and a loose complex of those would be lower.", "ωB97M-V": 8.56, "PBE0-D3(BJ)": 8.41, "r²SCAN-D4": 8.3, "B2GP-PLYP-D3(BJ)": 8.6}, {"member": "Ti(NEt2)4", "ωB97M-V": 6.64, "PBE0-D3(BJ)": 6.46, "r²SCAN-D4": 6.35, "B2GP-PLYP-D3(BJ)": 6.55}], "agreement": {"margin": 0.05, "all methods": {"on_each_member's_sign": {"agree": 3, "disagree": 0}, "on_each_pair's_order": {"agree": 3, "disagree": 0}}, "PBE0-D3(BJ) against ωB97M-V": {"on_each_member's_sign": {"agree": 3, "disagree": 0}, "on_each_pair's_order": {"agree": 3, "disagree": 0}, "mean_difference": -0.167, "mean_absolute_difference_as_percent_of_the_mean_size": 1.9, "mean_absolute_difference_in_changes_between_members_as_percent_of_their_mean_size": 0.6}, "r²SCAN-D4 against ωB97M-V": {"on_each_member's_sign": {"agree": 3, "disagree": 0}, "on_each_pair's_order": {"agree": 3, "disagree": 0}, "mean_difference": -0.253, "mean_absolute_difference_as_percent_of_the_mean_size": 2.9, "mean_absolute_difference_in_changes_between_members_as_percent_of_their_mean_size": 1.7}, "B2GP-PLYP-D3(BJ) against ωB97M-V": {"on_each_member's_sign": {"agree": 3, "disagree": 0}, "on_each_pair's_order": {"agree": 3, "disagree": 0}, "mean_difference": -0.0267, "mean_absolute_difference_as_percent_of_the_mean_size": 0.6, "mean_absolute_difference_in_changes_between_members_as_percent_of_their_mean_size": 2.8}}}, {"quantity": "the adiabatic electron affinity, in eV", "methods_and_checks": ["Single points in PySCF, in a triple-zeta basis with diffuse functions (quadruple zeta for CCSD(T)), on ωB97X-D3(BJ) structures, with a shared spin–orbit shift and, unless the value is vertical, zero-point energy. A member may never have been made. Each ion has the lowest form that any start reached. Other isomers weren't searched for, and may lie lower. The check that follows covers only the members that are marked as within it. On 36 measured adiabatic electron affinities of transition metals' compounds (mostly oxides and carbonyls, with only two halides), ωB97M-V is off by a mean of 0.20 eV (9.8%), which passes the limit of 12% that was set beforehand, as do its trends."], "members": [{"member": "TiCl4", "note": "ωB97M-V is 0.38 eV from CCSD(T) for this value, so the main value is unsure. CCSD(T) is unsure, since its triples move it by 0.69 eV for this value.", "ωB97M-V": 3.11, "PBE0-D3(BJ)": 2.84, "r²SCAN-D4": 2.45, "B2GP-PLYP-D3(BJ)": 2.64, "CCSD(T)": 2.73}, {"member": "TiCl3(NEt2)", "ωB97M-V": 2.31, "PBE0-D3(BJ)": 2.07, "r²SCAN-D4": 1.74, "B2GP-PLYP-D3(BJ)": 1.83}, {"member": "Ti(NEt2)4", "ωB97M-V": 0.7, "PBE0-D3(BJ)": 0.5, "r²SCAN-D4": 0.3, "B2GP-PLYP-D3(BJ)": 0.24}], "agreement": {"margin": 0.05, "all methods": {"on_each_member's_sign": {"agree": 3, "disagree": 0}, "on_each_pair's_order": {"agree": 3, "disagree": 0}}, "PBE0-D3(BJ) against ωB97M-V": {"on_each_member's_sign": {"agree": 3, "disagree": 0}, "on_each_pair's_order": {"agree": 3, "disagree": 0}, "mean_difference": -0.237, "mean_absolute_difference_as_percent_of_the_mean_size": 11.6, "mean_absolute_difference_in_changes_between_members_as_percent_of_their_mean_size": 2.9}, "r²SCAN-D4 against ωB97M-V": {"on_each_member's_sign": {"agree": 3, "disagree": 0}, "on_each_pair's_order": {"agree": 3, "disagree": 0}, "mean_difference": -0.543, "mean_absolute_difference_as_percent_of_the_mean_size": 26.6, "mean_absolute_difference_in_changes_between_members_as_percent_of_their_mean_size": 10.8}, "B2GP-PLYP-D3(BJ) against ωB97M-V": {"on_each_member's_sign": {"agree": 3, "disagree": 0}, "on_each_pair's_order": {"agree": 3, "disagree": 0}, "mean_difference": -0.47, "mean_absolute_difference_as_percent_of_the_mean_size": 23.0, "mean_absolute_difference_in_changes_between_members_as_percent_of_their_mean_size": 0.8}}}, {"quantity": "the peak of the total cross section for ionisation by electrons, in Å²", "methods_and_checks": ["The binary-encounter-Bethe (BEB) model, on PySCF's Hartree–Fock orbitals with its threshold moved to DFT's ionisation energy, or on G₀W₀'s levels from ωB97X-D3(BJ). Both have core potentials beyond Ne. On 1 measured peak cross section of a transition metal's compound, BEB on Hartree–Fock's levels is off by 0.30 Å² (2.0%), but that is too few to judge."], "members": [{"member": "TiCl4", "BEB on Hartree–Fock's levels": 14.7, "BEB on G₀W₀'s levels": 16.5}, {"member": "TiCl3(NEt2)", "BEB on Hartree–Fock's levels": 23.9, "BEB on G₀W₀'s levels": 27.4}, {"member": "Ti(NEt2)4", "BEB on Hartree–Fock's levels": 55.5, "BEB on G₀W₀'s levels": 64.3}], "agreement": {"BEB on G₀W₀'s levels against BEB on Hartree–Fock's levels": {"on_each_member's_sign": {"agree": 3, "disagree": 0}, "on_each_pair's_order": {"agree": 3, "disagree": 0}, "mean_difference": 4.7, "mean_absolute_difference_as_percent_of_the_mean_size": 15.0, "mean_absolute_difference_in_changes_between_members_as_percent_of_their_mean_size": 17.2}}}, {"quantity": "the mean static electronic polarisability, in Å³", "methods_and_checks": ["ωB97M-V without its VV10 term, in PySCF, with all electrons in x2c-TZVPPall and diffuse functions. The polarisability is the electronic part alone, from the dipole in small static fields. The check that follows covers only the members that are marked as within it. On 16 measured polarisabilities (of hydrides, halides, three metallocenes and OsO4), ωB97M-V is off by a mean of 0.31 Å³ (3.6%), which passes the limit of 6% that was set beforehand, as do its trends."], "members": [{"member": "TiCl4", "ωB97M-V": 13.9}, {"member": "TiCl3(NEt2)", "ωB97M-V": 20.7}, {"member": "Ti(NEt2)4", "ωB97M-V": 41.0}]}]}